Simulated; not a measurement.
{"formula": "Ba8P3NI4", "space_group": "R-3m", "property": "Bader charges", "method": {"name": "r²SCAN+rVV10, with Bader's analysis of the density", "program": "our DFT code", "known_error": "In our tests on over 100 crystals, our DFT code's and VASP's mean charges of an element differed by 0.01 e in the median, and by about 0.3 e at most, in perchlorates, where our DFT code's match a calculation with all the electrons."}, "notes": ["A Bader charge is not an oxidation state: in a salt it's usually smaller, and in an alloy it also counts how the atoms share the space.", "Our own script averages the atoms' charges, and gives any maximum of the density on a bond between two like atoms of a non-metal or metalloid to those atoms.", "The values leave out spin–orbit coupling.", "The remaining notes are on the crystal's structure and ground state.", "The gap in r²SCAN+rVV10 is typically 20 to 30% too narrow, by our tests."], "values": {"mean_charges_e": {"Ba": 1.35, "P": -1.87, "N": -1.91, "I": -0.81}, "mean_basin_volumes_Å3": {"Ba": 29.8, "P": 42.5, "N": 26.4, "I": 53.1}}, "structure": {"cell": {"a": 9.181, "c": 24.855}, "sites": [["Ba", "6c", 0, 0, 0.2341], ["Ba", "18h", 0.1551, 0.8449, 0.5634], ["P", "9d", 0.5, 0, 0.5], ["N", "3b", 0, 0, 0.5], ["I", "3a", 0, 0, 0], ["I", "9e", 0.5, 0, 0]], "relaxed_in": "r²SCAN+rVV10", "starting_structure": "a calculated one from the Alexandria database"}, "ground_state": {"method": "r²SCAN+rVV10", "program": "our DFT code", "energy_above_hull_meV_per_atom": 32, "magnetic_order": "none"}, "run_times": {"this_property": ["Our DFT code, r²SCAN+rVV10 single point with Bader charges (16 atoms, 4×4×4 k-mesh): 52 s on 4 vCPUs (Intel Xeon)."]}}